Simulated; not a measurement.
{"formula": "CsHoS2", "space_group": "P6_3/mmc", "property": "electric field gradients and quadrupole couplings", "method": {"name": "r²SCAN+rVV10", "program": "our DFT code", "known_error": "In our tests on 74 crystals, 83 quadrupole couplings of various elements lay typically 10% from the measured ones, and within 25% four times in five, though small ones can be far off."}, "notes": ["The gradients are for atoms at rest. Vzz is the tensor's principal value of largest size. A coupling is the size of eQVzz/h, for the isotope's tabulated quadrupole moment Q (Stone, IAEA, INDC(NDS)-0833, 2021).", "Any hyperfine field from the 4f moments of Ho is left out.", "The remaining notes are on the crystal's structure and ground state.", "Ho is calculated as trivalent, with its 4f electrons held in the core, so their moment and levels are left out. Its PAW file is pslibrary's, regenerated with an added f projector that was set by agreement with VASP.", "The gap in r²SCAN+rVV10 is usually too narrow, but the 4f levels that are left out, above all Pr's and Tb's, can really lie inside a wide gap, and make the real one narrower still."], "structure": {"cell": {"a": 4.032, "c": 15.997}, "sites": [["Cs", "2c", "1/3", "2/3", 0.25], ["Ho", "2a", 0, 0, 0], ["S", "4f", "1/3", "2/3", 0.5913]], "relaxed_in": "r²SCAN+rVV10", "starting_structure": "a calculated one from the Materials Project"}, "values": {"sites": {"Cs": {"Vzz_1e21_V_per_m2": -18.8, "asymmetry": 0.0, "isotope": "133Cs", "quadrupole_coupling_size_MHz": 1.56, "highest_NQR_line_MHz": 0.333}, "Ho": {"Vzz_1e21_V_per_m2": null}, "S": {"Vzz_1e21_V_per_m2": -0.24, "asymmetry": 0.0, "Vzz_axis": "along c", "isotope": "33S", "quadrupole_coupling_size_MHz": 0.395, "highest_NQR_line_MHz": 0.197}}}, "ground_state": {"method": "r²SCAN+rVV10", "program": "our DFT code", "energy_above_hull_meV_per_atom": 0, "magnetic_order_without_4f_moments": "none"}, "notes_on_the_results": {"notes": ["In 10²¹ V/m², Vzz comes out as +4.81 (asymmetry 0.00) at Ho. That isn't given as a value, since the 4f electrons are frozen as a round shell, which leaves out their own gradient.", "By Löwdin's projections, S's p orbital along the axis of Vzz holds 1.58 electrons, and the two across it 1.60 each on average. These counts move charge from anions to cations, so they compare only between sites with like neighbours, and to about 0.03 electron. In our tests an imbalance of under 0.2 electron followed the gradient poorly."]}, "run_times": {"this_property": ["Our DFT code, r²SCAN+rVV10 single point with electric field gradients (8 atoms, 243 k-points): 13 s on 4 vCPUs (AMD EPYC).", "Our DFT code, r²SCAN+rVV10 single point (8 atoms, 243 k-points): 16 s on 4 vCPUs (AMD EPYC).", "Together these used 1.9 vCPU-minutes."]}}